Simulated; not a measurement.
{"formula": "Mo5O12F3", "space_group": "P1", "property": "effective masses", "method": {"name": "r²SCAN+U without spin–orbit coupling or phonons, as the bare bands' conductivity masses, averaged over each edge's carriers at 300 K", "program": "The DFT code and BoltzTraP2 26.3.1", "known_error": "We have no test on magnets, whose masses depend strongly on the functional and the U."}, "notes": ["A carrier's mass is the harmonic mean over directions.", "The distance to the next band is the least at one k-point, among the states within 0.1 eV of the edge.", "The moments are held in their order, which a real crystal may have lost at 300 K. Another order, even of nearly the same energy, can halve or double a heavy mass.", "Values are capped at 50 mₑ. A heavier mass is only rough, and the interpolation's noise can make it far too light.", "These masses can depend strongly on the U, and with the same U two codes differed by a quarter in one of our tests. Real carriers in such a crystal may hop as small polarons, which are left out.", "The remaining notes are on the crystal's structure and ground state.", "The gap in r²SCAN+U may be too narrow, but a U on Mo or W can also open a gap in a crystal that is really a metal.", "r²SCAN+U can choose the wrong magnetic order, or give one to a crystal that really has none.", "A U can give moments to a compound with one d electron that really has none, as it does the metal SrVO₃, and VO₂, whose ions really pair."], "values": {"electron_mass_mₑ": 0.57, "electron_masses_by_direction_mₑ": {"at 13° from [011]": 0.32, "at 25° from [11−1]": 0.47, "at 18° from [1−11]": "over 50"}, "electron_density_of_states_mass_mₑ": 2.3, "effective_density_of_conduction_states_at_300_K_per_cm3": 9e+19, "distance_to_the_next_conduction_band_of_its_spin_eV": 0.14, "hole_mass_mₑ": 1.0, "hole_masses_by_direction_mₑ": {"at 8° from [1−1−1]": 0.43, "at 9° from [1−11]": 1.7, "at 26° from [110]": "over 50"}, "hole_density_of_states_mass_mₑ": 3.5, "effective_density_of_valence_states_at_300_K_per_cm3": 1.6e+20, "distance_to_the_next_valence_band_of_its_spin_eV": 0.21}, "structure": {"cell": {"a": 5.524, "b": 6.68, "c": 8.439, "alpha": 76.7, "beta": 71.12, "gamma": 89.65}, "sites": [["Mo", "1a", 0, 0, 0], ["Mo", "1a", 0.1124, 0.8058, 0.5985], ["Mo", "1a", 0.4208, 0.6283, 0.1909], ["Mo", "1a", 0.5287, 0.4202, 0.7947], ["Mo", "1a", 0.7677, 0.2216, 0.3913], ["O", "1a", 0.0782, 0.9111, 0.7884], ["O", "1a", 0.1664, 0.8147, 0.0951], ["O", "1a", 0.2747, 0.7175, 0.3981], ["O", "1a", 0.281, 0.2125, 0.8922], ["O", "1a", 0.3677, 0.6072, 0.6961], ["O", "1a", 0.4774, 0.5112, 0.9924], ["O", "1a", 0.5896, 0.4313, 0.2904], ["O", "1a", 0.6697, 0.8264, 0.0884], ["O", "1a", 0.6823, 0.3137, 0.595], ["O", "1a", 0.8662, 0.6075, 0.6962], ["O", "1a", 0.8755, 0.1212, 0.1962], ["O", "1a", 0.9542, 0.0012, 0.4998], ["F", "1a", 0.0882, 0.4192, 0.2944], ["F", "1a", 0.4575, 0.024, 0.4909], ["F", "1a", 0.784, 0.2138, 0.8937]], "relaxed_in": "r²SCAN+U (U = 2.7 eV on Mo)", "starting_structure": "a calculated one from the Alexandria database"}, "ground_state": {"method": "r²SCAN+U", "program": "dft", "energy_above_hull_meV_per_atom": 4, "magnetic_order": "antiferromagnetic"}, "notes_on_the_results": {"notes": ["Electrons: 0.32 mₑ at 13° from [011], 0.47 at 25° from [11−1] and 150 at 18° from [1−11], with a harmonic mean of 0.57. Their density-of-states mass, with all bands and valleys, is 2.35 mₑ. At the edge's own wavevector, the next band of its spin lies 0.40 eV higher. Among the states within 0.1 eV of the edge, that vertical distance falls to about 0.14 eV.", "Holes: 0.43 mₑ at 8° from [1−1−1], 1.74 at 9° from [1−11] and 220 at 26° from [110], with a harmonic mean of 1.03. Their density-of-states mass, with all bands and valleys, is 3.46 mₑ. At the edge's own wavevector, the next band of its spin lies 0.99 eV lower. Among the states within 0.1 eV of the edge, that vertical distance falls to about 0.21 eV.", "The magnetic cell is twice as large as the crystal's primitive cell. That folds the bands, so the next band can be the same one, brought from another wavevector."]}, "run_times": {"this_property": ["r²SCAN+U single point with band energies, 6 runs (40 atoms, 72 k-points, spin-polarised): from 56 s (bands at 1 k-point) to 6.1 min (bands at 320 k-points) on 16 vCPUs (AMD EPYC), summing to 26 min.", "BoltzTraP2, band interpolation and Boltzmann transport (40 atoms, 12 bands, 599 irreducible k-points): 9 s on 4 vCPUs (AMD EPYC).", "Together these used 7.0 vCPU-hours."]}}